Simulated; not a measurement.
{"formula": "SrCa8Sb6", "space_group": "R-3", "property": "spin–orbit splittings at the band edges", "method": {"name": "r²SCAN with spin–orbit coupling", "program": "dft", "known_error": "In our tests on 11 semiconductors with no atom heavier than tellurium, r²SCAN's split-off energies were typically 5% under the measured ones (in Carrier and Wei, arXiv:cond-mat/0403409), while its gaps are usually too narrow, and its spin splittings have had only one test against measurement (Sakano et al., arXiv:1205.3005)."}, "notes": ["The bands, and so the gap, were made self-consistent with spin–orbit coupling, with no atom moved.", "The crystal has an inversion, which with time reversal keeps every level twofold, so no band's spins are split.", "Coordinates of k are in the reciprocal axes of the conventional cell.", "The remaining notes are on the crystal's structure and ground state.", "The gap in r²SCAN+rVV10 is typically 20 to 30% too narrow, by our tests."], "structure": {"cell": {"a": 8.846, "c": 22.796}, "sites": [["Sr", "3a", 0, 0, 0], ["Ca", "6c", 0, 0, 0.3331], ["Ca", "18f", 0.0011, 0.3322, 0.1151], ["Sb", "18f", 0.0009, 0.3378, 0.924]], "relaxed_in": "r²SCAN+rVV10", "starting_structure": "a calculated one from the Alexandria database"}, "values": {"r²SCAN_gap_without_the_coupling_eV": 1.33, "r²SCAN_gap_with_the_coupling_eV": 1.28, "valence_top_at": "Γ", "conduction_bottom_at": "zone-boundary point k = (0, 0.5, 1)", "valence_spin_splitting_meV": 0, "valence_spin_splitting_coefficient_α_eV_Å": 0, "conduction_spin_splitting_meV": 0, "conduction_spin_splitting_coefficient_α_eV_Å": 0}, "ground_state": {"method": "r²SCAN+rVV10", "program": "dft", "energy_above_hull_meV_per_atom": 25, "magnetic_order": "none"}, "notes_on_the_results": {"notes": ["Without the coupling, neither edge is a threefold level that lies clear of the other bands, so no split-off energy is given."]}, "run_times": {"this_property": ["r²SCAN single point, 2 runs (15 atoms): 9 s (25 k-points) and 18 s (98 k-points) on 4 vCPUs (AMD EPYC).", "r²SCAN single point with band energies, 2 runs (15 atoms, 25 k-points): 10 s (bands at 32 k-points) and 11 s (bands at 44 k-points) on 16 vCPUs (AMD EPYC).", "r²SCAN single point with band energies (15 atoms, 25 k-points, bands at 7 k-points): 12 s on 4 vCPUs (AMD EPYC).", "r²SCAN+SOC single point with band energies (15 atoms, 25 k-points, with a search for the band edges over many further k-points): 28 s on 16 vCPUs (AMD EPYC).", "Together these used 16 vCPU-minutes."]}}